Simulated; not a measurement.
{"layers_of": "Al", "formula": "Al", "series": "Only the coverage changes.", "face": "Ni₂Al₃(10-11)", "about": "Part of a network of reactions for the thermal atomic layer deposition of Ni2Al3 on itself. The slab was cut from the crystal at rev-vdW-DF2's lattice (a = 4.023, c = 4.895 Å), and is 8.5 Å thick, with its lowest 56% of atoms held and Al outermost. In rev-vdW-DF2 it had the lowest surface energy of 27 endings of 9 low-index faces that aren't polar, each in its smallest cell, at chemical potentials midway between those of the film's equilibria with its two neighbouring solids. In rev-vdW-DF2's tests of this slab with Cl, CO and an adatom, a finer k-mesh than the energies' moved an energy of adsorption by up to 0.01 eV (0.9%), a wider cell (where the site was the same) by 0.01 eV (0.9%), and more held layers by 0.04 eV (2.9%), where the percentages are of those energies' mean size.", "method": "Plane-wave PAW DFT in our DFT code. rev-vdW-DF2 made the structures and vibrations, from starts that learned potentials proposed, and r²SCAN+rVV10, optB88-vdW and RPBE are single points on those structures. optB88-vdW is close kin to rev-vdW-DF2, so their agreement shows little. RPBE has no dispersion, so it binds large fragments too weakly, to the slab and to each other. A star marks what is adsorbed. Energies are electronic, with no zero-point energy unless they say so. PET-MAD ran with D3 dispersion. The slab is Al60Ni30, with its lowest 50 atoms held, in a cell of 1.21 nm² by 22.5 Å, with a dipole correction. Its k-mesh is 2×2 shifted for structures and 3×3 for energies, which are extrapolated from a Gaussian smearing of 0.2 eV. Each energy had a search for lower electronic states. rev-vdW-DF2's also tested for a magnet, and the other methods have spin only where it found one. Each layer is the lowest that was found with every copy whole and touching the slab, and with no atom of the slab over about 1.8 Å from its site. It has to repeat with the cell, so an order that doesn't fit is missed. Copies may not come within bonding distance, of about 1.25 single bonds, except by metal, Si or B atoms, or as bare P. Nothing here tests a layer against breaking up, or against a compound of the film.", "known_errors": ["Against 9 binding energies of H, O and small molecules on Ru, Rh and Ir, derived from measurements, the mean absolute error was 0.33 eV (29% of the mean size) in rev-vdW-DF2, 0.49 (43%) in r²SCAN+rVV10, 0.33 (29%) in optB88-vdW and 0.29 (25%) in RPBE. In rev-vdW-DF2, all of them were too strong. RPBE's error is mostly that of NH₃ and two alkanes, which it binds too weakly or not at all. In rev-vdW-DF2, 7 differences between them of over 0.2 eV (0.61 on average) were 25% off, and 100% had the right sign. So rev-vdW-DF2 missed our pass mark (0.2 eV and 25%, with differences under 50% off and 85% right in sign). Trends between faces are barely tested. No measured case had a halogen, a precursor or a large ligand, or was on Mo or a compound.", "Against the 7 densest layers seen in vacuum on Ru and Rh, the mean absolute error was 0.10 of a layer (17% of the mean size) in rev-vdW-DF2, 0.14 (23%) in r²SCAN+rVV10, 0.10 (17%) in optB88-vdW and 0.08 (14%) in RPBE. Ours end where one more molecule binds by under 30 kT, partly at assumed temperatures, and Cl's and Br's were 56% and 31% too dense in rev-vdW-DF2, though slow sticking may limit the measured ones. Against 2 measured falls of binding with coverage on Ru, the mean absolute error was 0.18 eV (41% of the mean size) in rev-vdW-DF2, 0.15 (34%) in r²SCAN+rVV10, 0.18 (40%) in optB88-vdW and 0.07 (16%) in RPBE. So rev-vdW-DF2 met our pass mark (20% in the layers, and 0.2 eV and 50% in the falls). No measured case was of a large ligand, or on Mo or a compound.", "For 42 random fragments and faces, a search twice as long from another seed differed by 0.010 eV a copy on average over 216 counts (4% of their mean change with coverage), and 0.24 at worst, where no atom of the slab had moved by over 0.8 Å. Where one had, it was 0.037 eV a copy on average over 69 counts (11% of their mean change with coverage), and 0.23 at worst.", "In 54 random cases with no spin in the narrower cells, VASP's r²SCAN+rVV10 gave the changes in a copy's mean energy with coverage within 0.011 eV of this program's on average (2.4% of their mean size), and 0.05 eV at worst."], "search": "At each count the learned potential PET-MAD began 64 to 80 relaxations, of ordered and random arrangements and of changes to the lowest. Another learned potential also ranked the lowest, with short anneals. DFT relaxed up to 4 of each count, and a lower one may exist.", "reaction": "Al(solid) → Al*", "how_to_read": "A further copy's energy is the mean for those added since the row before. Structures have z from the clean slab's highest atom. Only the last listed copy vibrates, with everything else still, and it needn't be a typical one.", "clean_face_in_rev-vdW-DF2": {"sides_Å": [[11.72, 0.0], [-5.55, 10.32]], "repeats_of_its_smallest_cell": 5, "work_function_eV": 3.87, "highest_atoms_Å": "Ni -1.27 9.65 -1.27; Ni 0.83 1.39 -1.27; Ni 2.19 7.58 -1.27; Ni 5.64 5.52 -1.28; Ni 9.09 3.45 -1.27; Ni 6.43 2.92 -1.21; Ni 2.98 4.98 -1.21; Ni 9.88 0.86 -1.21; Ni -3.93 9.11 -1.21; Ni -0.48 7.05 -1.21; Al 5.34 1.11 0.00; Al 1.90 3.17 0.00; Al 3.25 9.36 0.00; Al 6.70 7.30 0.00; Al -1.56 5.23 0.00; Al 7.98 1.59 -0.06; Al 4.53 3.67 -0.06; Al 5.88 9.85 -0.06; Al -2.38 7.78 -0.06; Al 1.07 5.72 -0.06; Al 0.63 8.89 -0.01; Al 2.72 0.63 0.00; Al 4.08 6.82 0.00; Al 7.53 4.76 -0.01; Al -0.73 2.70 -0.01"}, "layers": [{"copies": 1, "per_nm²": 0.8, "each_further_copy_eV": {"rev-vdW-DF2": -0.08, "r²SCAN+rVV10": 0.0, "optB88-vdW": -0.17, "RPBE": -0.1, "range": "0.17 eV, of values near zero (0.17 eV without RPBE)", "signs": "too near zero to tell"}, "in_rev-vdW-DF2": {"copies_by_their_bonds": {"Al to 4 Al": 1}, "bonds_to_the_slab_Å": {"Al–Al": "2.63 to 2.67"}, "mean_bader_charge_e": -0.04, "work_function_eV": 4.04, "largest_move_of_a_slab_atom_Å": 0.31, "the_last_copy's_wavenumbers_cm-1": "193 205 229", "structure_Å": "Al 2.24 7.66 1.83"}}, {"copies": 3, "per_nm²": 2.5, "each_further_copy_eV": {"rev-vdW-DF2": -0.19, "r²SCAN+rVV10": -0.18, "optB88-vdW": -0.23, "RPBE": -0.22, "range": "0.05 eV, 24% of their mean size (0.05 eV without RPBE)", "signs": "agree"}, "mean_of_all_copies_eV": {"rev-vdW-DF2": -0.16, "r²SCAN+rVV10": -0.12, "optB88-vdW": -0.21, "RPBE": -0.18}, "in_rev-vdW-DF2": {"copies_by_their_bonds": {"Al to 4 Al": 3}, "bonds_to_the_slab_Å": {"Al–Al": "2.66 to 2.85"}, "to_the_nearest_other_copy_Å": "2.70 to 2.71", "contacts_of_bonding_length_between_copies": {"Al–Al": 2}, "mean_bader_charge_e": -0.05, "work_function_eV": 4.2, "largest_move_of_a_slab_atom_Å": 0.36, "the_last_copy's_wavenumbers_cm-1": "166 196 227", "structure_Å": "Al 3.53 2.23 2.00; Al 0.91 1.56 1.90; Al 2.87 4.86 1.90"}}, {"copies": 5, "per_nm²": 4.1, "each_further_copy_eV": {"rev-vdW-DF2": -0.05, "r²SCAN+rVV10": -0.01, "optB88-vdW": -0.09, "RPBE": -0.03, "range": "0.08 eV, of values near zero (0.08 eV without RPBE)", "signs": "too near zero to tell"}, "mean_of_all_copies_eV": {"rev-vdW-DF2": -0.11, "r²SCAN+rVV10": -0.08, "optB88-vdW": -0.16, "RPBE": -0.12}, "in_rev-vdW-DF2": {"copies_by_their_bonds": {"Al to 4 Al": 5}, "bonds_to_the_slab_Å": {"Al–Al": "2.68 to 2.91"}, "to_the_nearest_other_copy_Å": "2.74 to 2.79", "contacts_of_bonding_length_between_copies": {"Al–Al": 5}, "mean_bader_charge_e": -0.04, "work_function_eV": 4.26, "largest_move_of_a_slab_atom_Å": 0.41, "the_last_copy's_wavenumbers_cm-1": "178 193 217", "structure_Å": "Al 3.62 2.18 2.00; Al 2.94 4.85 1.93; Al -0.55 6.99 1.88; Al 0.94 1.58 2.02; Al 0.23 4.31 2.00"}}, {"copies": 8, "per_nm²": 6.6, "each_further_copy_eV": {"rev-vdW-DF2": -0.01, "r²SCAN+rVV10": 0.0, "optB88-vdW": -0.02, "RPBE": 0.0, "range": "0.02 eV, of values near zero (0.02 eV without RPBE)", "signs": "too near zero to tell"}, "mean_of_all_copies_eV": {"rev-vdW-DF2": -0.08, "r²SCAN+rVV10": -0.05, "optB88-vdW": -0.11, "RPBE": -0.08}, "in_rev-vdW-DF2": {"copies_by_their_bonds": {"Al to 4 Al": 8}, "bonds_to_the_slab_Å": {"Al–Al": "2.65 to 3.03"}, "to_the_nearest_other_copy_Å": "2.69 to 2.76", "contacts_of_bonding_length_between_copies": {"Al–Al": 11}, "mean_bader_charge_e": 0.0, "work_function_eV": 4.28, "largest_move_of_a_slab_atom_Å": 0.3, "the_last_copy's_wavenumbers_cm-1": "174 194 210", "structure_Å": "Al 7.02 0.07 2.06; Al 3.71 2.19 2.03; Al -0.46 6.92 1.98; Al 2.80 4.87 1.96; Al 0.14 4.25 2.00; Al -1.15 9.77 2.06; Al 2.19 7.71 2.04; Al 6.37 2.80 1.95"}}, {"copies": 10, "per_nm²": 8.3, "each_further_copy_eV": {"rev-vdW-DF2": -0.08, "r²SCAN+rVV10": 0.04, "optB88-vdW": -0.17, "RPBE": 0.04, "range": "0.21 eV, of values near zero (0.21 eV without RPBE)", "signs": "differ"}, "mean_of_all_copies_eV": {"rev-vdW-DF2": -0.08, "r²SCAN+rVV10": -0.03, "optB88-vdW": -0.12, "RPBE": -0.05}, "in_rev-vdW-DF2": {"copies_by_their_bonds": {"Al to 4 Al": 10}, "bonds_to_the_slab_Å": {"Al–Al": "2.71 to 2.88"}, "to_the_nearest_other_copy_Å": "2.73", "contacts_of_bonding_length_between_copies": {"Al–Al": 10}, "mean_bader_charge_e": -0.01, "work_function_eV": 4.35, "largest_move_of_a_slab_atom_Å": 0.29, "the_last_copy's_wavenumbers_cm-1": "168 192 210", "structure_Å": "Al -4.04 8.93 1.99; Al 6.32 2.74 1.99; Al -0.59 6.86 1.99; Al 9.78 0.67 1.99; Al 2.87 4.80 1.99; Al 3.65 2.18 2.03; Al -3.26 6.31 2.03; Al 7.10 0.12 2.03; Al 0.19 4.25 2.03; Al 5.00 8.37 2.03"}}, {"copies": 13, "per_nm²": 10.8, "each_further_copy_eV": {"rev-vdW-DF2": -0.03, "r²SCAN+rVV10": 0.0, "optB88-vdW": 0.02, "RPBE": -0.08, "range": "0.10 eV, of values near zero (0.05 eV without RPBE)", "signs": "too near zero to tell"}, "mean_of_all_copies_eV": {"rev-vdW-DF2": -0.07, "r²SCAN+rVV10": -0.02, "optB88-vdW": -0.09, "RPBE": -0.06}, "in_rev-vdW-DF2": {"copies_by_their_bonds": {"Al to 4 Al": 13}, "bonds_to_the_slab_Å": {"Al–Al": "2.73 to 3.06"}, "to_the_nearest_other_copy_Å": "2.75 to 2.81", "contacts_of_bonding_length_between_copies": {"Al–Al": 23}, "mean_bader_charge_e": 0.02, "work_function_eV": 4.43, "largest_move_of_a_slab_atom_Å": 0.3, "the_last_copy's_wavenumbers_cm-1": "136 176 186", "structure_Å": "Al -3.27 6.34 2.05; Al 0.22 4.25 2.08; Al 3.58 2.14 2.09; Al 1.56 10.36 2.06; Al 5.00 8.36 2.13; Al -3.92 9.05 2.19; Al -0.54 6.97 2.17; Al 2.94 4.88 2.13; Al 9.82 0.73 2.01; Al 0.90 1.56 2.26; Al -1.14 9.81 2.26; Al 2.24 7.69 2.27; Al 5.76 5.71 2.11"}}, {"copies": 15, "per_nm²": 12.4, "each_further_copy_eV": {"rev-vdW-DF2": -0.08, "r²SCAN+rVV10": 0.03, "optB88-vdW": -0.05, "RPBE": -0.07, "range": "0.11 eV, of values near zero (0.11 eV without RPBE)", "signs": "too near zero to tell"}, "mean_of_all_copies_eV": {"rev-vdW-DF2": -0.07, "r²SCAN+rVV10": -0.02, "optB88-vdW": -0.08, "RPBE": -0.06}, "in_rev-vdW-DF2": {"copies_by_their_bonds": {"Al to 4 Al": 15}, "bonds_to_the_slab_Å": {"Al–Al": "2.80 to 3.03"}, "to_the_nearest_other_copy_Å": "2.80 to 2.84", "contacts_of_bonding_length_between_copies": {"Al–Al": 30}, "mean_bader_charge_e": 0.02, "work_function_eV": 4.5, "largest_move_of_a_slab_atom_Å": 0.28, "the_last_copy's_wavenumbers_cm-1": "123 167 168", "structure_Å": "Al -3.27 6.29 2.14; Al 0.18 4.23 2.14; Al 3.64 2.16 2.14; Al 1.54 10.42 2.14; Al 4.99 8.36 2.14; Al -3.97 9.05 2.17; Al -0.51 6.98 2.18; Al 2.94 4.92 2.17; Al 6.39 2.86 2.18; Al 9.85 0.80 2.18; Al 9.18 3.60 2.29; Al 0.92 1.53 2.29; Al -1.18 9.78 2.29; Al 2.27 7.72 2.29; Al 5.72 5.66 2.29"}}], "denser_layers": "With 16 copies PET-MAD's relaxations left no such layer: a copy rose out of contact with the slab (32 starts). DFT didn't try that count. So the last row is where the search ended, and a real layer may saturate before or after it.", "whether_the_methods_agree_on_further_copies": {"margin_eV": 0.05, "on_each_member's_sign": {"agree": 1, "disagree": 0, "too_close_to_tell": 6}, "on_each_pair's_order": {"agree": 6, "disagree": 4, "too_close_to_tell": 11}}, "doubts": ["Some of these results are doubtful; see the notes after them."], "notes_on_the_results": {"doubts": ["The layer of 8 had the program's warning on its electronic state: density in vacuum.", "The layer of 10 had the program's warning on its electronic state: density in vacuum.", "The layer of 13 had the program's warning on its electronic state: density in vacuum.", "The layer of 15 had the program's warning on its electronic state: density in vacuum."]}, "run_times": ["a search for a fragment's layers with the learned potential PET-MAD (110 atoms): 877 s on 16 vCPUs (AMD EPYC).", "anneals by molecular dynamics, and relaxations with a learned potential, and not DFT, 7 runs (91 to 105 atoms): 80 to 103 s each on one shared H100.", "relaxations with a learned potential, and not DFT, 7 runs (91 to 105 atoms): 1 s each on one shared H100.", "rev-vdW-DF2 relaxation of a slab in our DFT code, 28 runs (90 to 105 atoms): 30 to 141 s each on 16 vCPUs (AMD EPYC, Intel Xeon).", "rev-vdW-DF2 single point on a slab in our DFT code, with a search for lower electronic states, 9 runs (90 to 105 atoms): 27 to 794 s each on 16 vCPUs (AMD EPYC, Intel Xeon).", "r²SCAN+rVV10 single point on a slab in our DFT code, with a search for lower electronic states, 8 runs (90 to 105 atoms): 110 to 555 s each on 16 vCPUs (AMD EPYC, Intel Xeon).", "optB88-vdW single point on a slab in our DFT code, with a search for lower electronic states, 8 runs (90 to 105 atoms): 30 to 109 s each on 16 vCPUs (AMD EPYC, Intel Xeon).", "RPBE single point on a slab in our DFT code, with a search for lower electronic states, 8 runs (90 to 105 atoms): 24 to 111 s each on 16 vCPUs (AMD EPYC, Intel Xeon).", "rev-vdW-DF2 force constants of an adsorbate by finite differences in our DFT code, 7 runs (91 to 105 atoms): 63 to 141 s each on 16 vCPUs (AMD EPYC, Intel Xeon)."]}